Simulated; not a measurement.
{"formula": "Tl5LaS4", "space_group": "C2/m", "property": "refractive index and optical absorption", "method": {"name": "r²SCAN+rVV10 by independent particles, moved to HSE06's gap, without excitons, local fields, phonons or spin–orbit coupling", "program": "dft", "known_error": "In our tests on 54 crystals with direct gaps over 1.2 eV, it missed the refractive index measured below the gap by 3% on average, while Abbe numbers were about a quarter too high, and absorption near the edge was often only half the measured."}, "notes": ["If p, d or f levels of Tl form a band edge, spin–orbit coupling mixes them, which can brighten a weak or forbidden transition, though not one that parity forbids, and can shrink the spread between polarisations. r²SCAN+rVV10 misplaces the f levels of La, so the transitions from or to them are unreliable.", "Coordinates of k are in the reciprocal axes of the conventional cell.", "The remaining notes are on the crystal's structure and ground state.", "Without spin–orbit coupling, a narrow gap in r²SCAN+rVV10 of a compound of Sb, Te, Hg or Tl can be too wide as well as too narrow.", "With spin–orbit coupling a gap in r²SCAN+rVV10 is usually too narrow, so it needn't be nearer the real one than the gap without."], "caution": "Some of these results are doubtful; see the notes after them.", "values": {"refractive_index_at_long_wavelengths": 3.0, "electronic_permittivity": 9.02, "refractive_index_at_589_nm": 3.89, "refractive_index_at_589_nm_by_polarisation": {"at 23° from a": 3.64, "along b": 3.85, "at 46° from c": 4.17}, "birefringence_at_long_wavelengths": 0.102, "birefringence_at_589_nm": 0.532, "abbe_number": null, "onset_of_direct_absorption_at_1_per_μm_eV": 1.93, "onset_above_band_gap_eV": 0.98, "onset_of_direct_absorption_at_10_per_μm_eV": 2.13, "direct_absorption_at_589_nm_per_μm": 8.5, "efficiency_of_an_ideal_solar_cell_0.5_μm_thick_by_direct_absorption_percent": 9.7}, "structure": {"cell": {"a": 18.233, "b": 4.233, "c": 8.297, "beta": 113.67}, "sites": [["Tl", "2a", 0, 0, 0], ["Tl", "4i", 0.2984, 0, 0.1903], ["Tl", "4i", 0.3466, 0, 0.71], ["La", "2c", 0, 0, 0.5], ["S", "4i", 0.1639, 0, 0.5377], ["S", "4i", 0.4603, 0, 0.2416]], "relaxed_in": "r²SCAN+rVV10", "starting_structure": "a calculated one from the Alexandria database"}, "ground_state": {"method": "r²SCAN+rVV10", "program": "dft", "energy_above_hull_meV_per_atom": 17, "magnetic_order": "none"}, "notes_on_the_results": {"notes": ["Every transition is moved up by 0.21 eV, which makes the least direct gap 1.87 eV, as in HSE06. The band gap in HSE06 is 0.95 eV, and without phonons nothing is absorbed between the two.", "The transition across r²SCAN+rVV10's least direct gap, at a point near k = (0.21, 0, −0.26), is weak: its Kane energy 2|p|²/m is 0.85 eV, as a mean over polarisations. The first transition at that point whose mean Kane energy is 1 eV or more lies 0.26 eV higher.", "Some polarisation reaches 1 per μm at 1.88 eV, and at 2.00 eV all of them do, a spread of 0.11 eV. The first polarisation lies at 3° from c and the last perpendicular to the bc plane, 87° apart.", "Up to 9 eV, the mean ε₂, smoothed by 0.1 eV, has a peak of 13 at 4.1 eV.", "Light of 589 nm lies above the direct gap, so the index there is the real part of a complex one, which we haven't tested and which can change fast with the wavelength. The mean index rises by 0.0156 from 656 to 486 nm, for an Abbe number of 186.1, which doesn't count, since the crystal absorbs at or near those wavelengths.", "Sunlight (AM1.5G) offers 50.9 mA/cm² above the band gap of 0.95 eV, of which a film 500 nm thick on a mirror, with no reflection at its front, absorbs 16.5 by direct transitions. With only the radiative loss of a perfect absorber with that gap, a film's efficiency would be 9.7%. With so indirect a gap a real film also absorbs with a phonon's help, as silicon does, and could be far more efficient.", "Spin–orbit coupling, which is left out, narrows the least direct gap by 0.20 eV, and may move the onsets by as much. The absorption at 589 nm could then be much stronger.", "The onsets share the error of HSE06's gap. In our tests on 27 semiconductors to which it gave under 1 eV, HSE06 missed the measured gap by 0.2 eV on average."]}, "run_times": {"this_property": ["HSE06 single point with band energies (10 atoms, 80 k-points, bands at 8 k-points): 40 s on 16 vCPUs (Intel Xeon).", "r²SCAN+rVV10 single point with independent-particle optics (10 atoms, 135 k-points, 114 bands, k·p interpolation between the k-points): 20 s on 16 vCPUs (Intel Xeon).", "r²SCAN+rVV10 single point with independent-particle optics (10 atoms, 135 k-points, 1 k-point for the optics, 32 empty bands): 11 s on 16 vCPUs (AMD EPYC).", "Together these used 19 vCPU-minutes."]}}